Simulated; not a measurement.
{"material": "amorphous SiO₂/largely crystalline HfO₂ with an oxide layer of 75% Ge and 25% Sc", "family": "dipole layers between amorphous silica and largely crystalline hafnia", "design": {"dopant": "Ge", "codopant": "Sc", "share": 25}, "added_cations_1e14_per_cm2": {"Ge": 5.44, "Sc": 1.81}, "method": "Learned potentials made this structure. NEP89 quenched the two films, and PET-MAD relaxed them, and then, with every mass set to 25 u, melted the middle of the stack at 5000 K, held it at 3200 K for 4.5 ps, cooled it to 1400 K in 9 ps and then to 100 K, and relaxed it. r²SCAN at 500 eV (PAW, Γ point, dipole correction) then relaxed it for up to 12 steps, towards 0.12 eV/Å. Atoms tagged 0 stayed where the potentials put them, and those tagged 2 moved as one body. The undoped stacks' and crystalline oxides' values were calculated beforehand in the DFT code, with the same PAW files. A threshold shift is the vacuum step of a blank, which is the same stack with a layer of HfO₂, less this stack's.", "check_against_measurements": "This method missed its check: for six elements, differences between mean shifts were 0.32 V off, where 0.25 was allowed and predicting no change gives 0.44. That supports a large change's direction, and not its size. The other quantities are unchecked. No measured shift was compared for Ge. Measured with Sc alone, in other stacks: −0.05 V for a whole film of its oxide, with fixed charge taken out (Adachi et al., ECS Transactions 11(4), 157, 2007).", "limits": "There is no silicon channel, gate metal or fixed charge, and the layer was put at the interface by hand. The potentials have no explicit long-range electrostatics. PET-MAD's energies favour large dipoles more than r²SCAN's do, so it probably exaggerates differences between layers. The slab's free faces can set its gap. The melt's height is fixed by an assumed volume for each oxide, which the added thickness mostly repeats.", "note": "This is one small glass. Its step scatters from glass to glass by 0.6 to 1.2 V, depending on the layer, so only the mean of many is a prediction. A state's shares are as the DFT code divides it among the atoms, and another division would give other shares.", "zero_of_the_shifts": "The blank only adds HfO₂ to HfO₂, which should shift nothing, yet its vacuum step lies 0.26 ± 0.05 V from that of the stack with no layer, for an unknown cause. So the zero of these shifts is unsure by about that much, and those from the blank were mostly more negative than the measured ones. This layer's mean shift is negative from the blank and positive from the stack with no layer, so the calculation doesn't show which way it moves a threshold.", "threshold_shift_of_all_cells_V": {"mean": -0.176, "standard_error": 0.079, "cells": 125, "mean_from_the_stack_with_no_layer": 0.093}, "r2SCAN": {"vacuum_step_hafnia_less_silica_eV": -1.018, "slab_gap_eV": 3.984, "highest_filled_state_shares": {"O": 0.96, "Si": 0.0, "Hf": 0.04, "Ge": 0.0, "Sc": 0.0}, "lowest_empty_state_shares": {"O": 0.6, "Si": 0.03, "Hf": 0.17, "Ge": 0.19, "Sc": 0.01}, "threshold_shift_V": -0.272, "largest_force_left_eV_per_angstrom": 0.12, "dopants": {"Ge": {"effective_coordination_number": 4.09, "oxygen_bond_angstrom": 1.761, "share_of_its_oxygens_on_Si": 0.43, "share_of_its_oxygens_on_Hf": 0.67}, "Sc": {"effective_coordination_number": 4.99, "oxygen_bond_angstrom": 2.098, "share_of_its_oxygens_on_Si": 0.4, "share_of_its_oxygens_on_Hf": 0.6}}, "Si_O_Si_bridges": 39, "oxygens_on_one_Si": 19, "O_O_bonds": 0}, "structure_from_the_learned_potentials": {"cell_angstrom": [10.5, 10.5, 29.0], "elements": "O Si O Si O O O Si Si Si Si O O O O O O O Si O O O O O O O O Si Si O O O Si Si Si Si O O O O O Si O Si Si O O Si O O O Si Si Si O O Si O O O O O O O O O O Si Si O O Si O O O Hf Hf O O O O Hf Hf O O Hf O O O Hf Hf O Hf O O O O O O Hf Hf Hf O Hf Hf O O O O O O O O O Hf Hf Hf O O O O Hf Hf O O O Hf O O Hf O Hf Hf O Hf O O O O Hf O O O O O O O O O Ge Ge Sc Ge O Sc O O O O O Ge O Ge Ge O O O", "tags": "00011100100010000111001100100010110000110000111000011111110011111011111012211122112222122111112111222211121111111112222122222211112121212212222211111111111111111111111", "positions_angstrom": [[5.39, 8.342, 5.809], [2.246, 3.444, 5.893], [2.34, 6.485, 7.877], [3.77, 7.734, 10.942], [8.941, 5.986, 9.791], [8.206, 7.213, 14.424], [1.194, 2.421, 5.175], [0.856, 8.887, 6.391], [9.013, 4.432, 9.414], [4.861, 2.137, 6.507], [2.404, 6.354, 6.248], [0.125, 1.775, 7.5], [9.772, 8.552, 10.054], [1.341, 10.381, 5.954], [5.27, 7.155, 8.125], [6.27, 3.005, 6.519], [5.158, 4.375, 8.368], [3.838, 3.66, 10.481], [1.427, 1.406, 11.168], [9.804, 3.899, 13.797], [3.773, 2.955, 5.6], [7.704, 4.504, 8.403], [7.922, 9.018, 17.849], [4.381, 4.243, 13.171], [3.962, 6.274, 5.879], [1.108, 8.76, 7.989], [2.756, 8.152, 9.794], [6.443, 4.4, 7.372], [5.823, 9.786, 6.423], [7.312, 9.922, 5.834], [8.25, 0.049, 10.615], [1.628, 7.661, 5.653], [8.288, 2.914, 16.738], [6.949, 3.441, 11.237], [0.986, 2.712, 8.48], [5.941, 8.342, 8.98], [6.418, 5.698, 6.38], [5.719, 9.681, 8.051], [2.722, 0.454, 11.306], [9.037, 9.324, 12.832], [4.353, 1.982, 8.059], [0.433, 1.247, 5.997], [5.031, 0.62, 5.949], [8.786, 10.09, 6.386], [9.196, 0.169, 11.951], [5.211, 8.303, 10.457], [3.183, 8.36, 12.396], [1.553, 7.498, 8.89], [9.752, 8.802, 6.124], [9.444, 0.815, 5.535], [1.853, 4.984, 5.558], [4.477, 4.701, 11.606], [9.883, 6.999, 10.609], [0.876, 6.781, 17.008], [0.174, 0.422, 11.357], [8.933, 1.42, 12.904], [8.28, 8.825, 14.174], [6.09, 2.499, 10.178], [0.121, 3.906, 9.128], [8.699, 10.322, 8.002], [7.503, 8.304, 9.224], [9.596, 3.902, 16.917], [6.074, 4.825, 11.252], [0.816, 6.598, 9.963], [1.622, 1.876, 9.657], [2.088, 3.343, 7.492], [3.795, 6.181, 11.457], [8.591, 9.491, 9.422], [4.802, 3.053, 9.273], [8.471, 3.54, 10.685], [7.025, 3.127, 12.892], [5.295, 6.881, 6.523], [6.922, 7.561, 20.25], [7.839, 0.588, 23.821], [7.511, 9.338, 22.007], [8.305, 5.995, 19.976], [9.35, 10.462, 17.098], [1.748, 7.51, 20.206], [10.28, 0.593, 23.77], [4.982, 9.344, 21.811], [4.115, 1.503, 18.753], [5.571, 3.573, 14.728], [1.148, 4.088, 22.296], [2.588, 4.086, 23.822], [5.029, 7.592, 23.769], [8.985, 5.838, 23.396], [2.38, 6.738, 16.258], [7.839, 4.088, 23.825], [2.262, 2.338, 22.008], [5.588, 4.83, 18.223], [5.252, 10.289, 14.987], [4.972, 4.419, 16.384], [2.599, 2.405, 19.733], [7.245, 0.609, 20.131], [2.589, 0.587, 23.822], [10.047, 6.427, 16.184], [3.016, 9.275, 18.274], [1.715, 0.597, 20.151], [7.511, 2.339, 22.009], [3.733, 5.837, 23.397], [3.734, 9.336, 23.396], [6.398, 4.089, 22.297], [1.575, 5.204, 13.785], [2.698, 5.733, 19.776], [1.198, 9.233, 19.338], [2.261, 9.338, 22.008], [3.362, 0.68, 16.068], [7.466, 5.886, 18.169], [9.796, 6.681, 12.144], [1.509, 4.147, 20.262], [5.969, 7.12, 16.469], [3.936, 4.1, 19.358], [1.094, 5.565, 18.201], [9.322, 4.05, 19.559], [7.8, 2.487, 19.639], [1.148, 0.588, 22.297], [8.985, 2.338, 23.398], [10.28, 4.093, 23.766], [10.234, 2.345, 21.812], [4.171, 6.463, 18.527], [7.84, 7.588, 23.822], [1.149, 7.588, 22.294], [8.984, 9.338, 23.397], [2.589, 7.586, 23.82], [10.233, 9.347, 21.81], [10.232, 5.847, 21.811], [8.186, 9.165, 19.823], [6.978, 3.201, 17.793], [8.761, 1.732, 17.967], [4.264, 7.811, 16.958], [2.261, 5.836, 22.008], [2.576, 7.026, 14.178], [6.398, 7.588, 22.296], [8.685, 1.713, 15.579], [6.398, 0.587, 22.296], [9.892, 10.123, 19.072], [7.512, 5.837, 22.01], [10.28, 7.593, 23.767], [9.448, 7.541, 19.78], [3.734, 2.337, 23.398], [4.984, 2.344, 21.814], [5.029, 4.092, 23.769], [5.03, 0.589, 23.768], [4.982, 5.846, 21.812], [0.688, 8.221, 17.672], [5.686, 1.724, 15.178], [0.903, 7.742, 14.141], [7.57, 3.767, 15.302], [1.64, 2.614, 14.992], [2.969, 10.112, 12.778], [3.883, 0.192, 17.719], [7.946, 7.306, 16.649], [8.473, 2.689, 14.001], [6.802, 9.456, 14.225], [10.001, 6.268, 14.027], [1.659, 10.47, 13.892], [1.313, 2.682, 18.234], [5.217, 9.728, 17.072], [0.71, 0.374, 16.607], [6.688, 4.152, 20.142], [0.142, 3.958, 18.337], [3.891, 8.444, 15.022], [1.055, 3.542, 13.637], [1.754, 0.908, 15.375], [4.445, 0.252, 13.288], [1.381, 2.7, 12.156], [9.015, 9.269, 15.545]]}, "structure_after_r2SCAN": {"cell_angstrom": [10.5, 10.5, 29.0], "elements": "O Si O Si O O O Si Si Si Si O O O O O O O Si O O O O O O O O Si Si O O O Si Si Si Si O O O O O Si O Si Si O O Si O O O Si Si Si O O Si O O O O O O O O O O Si Si O O Si O O O Hf Hf O O O O Hf Hf O O Hf O O O Hf Hf O Hf O O O O O O Hf Hf Hf O Hf Hf O O O O O O O O O Hf Hf Hf O O O O Hf Hf O O O Hf O O Hf O Hf Hf O Hf O O O O Hf O O O O O O O O O Ge Ge Sc Ge O Sc O O O O O Ge O Ge Ge O O O", "tags": "00011100100010000111001100100010110000110000111000011111110011111011111012211122112222122111112111222211121111111112222122222211112121212212222211111111111111111111111", "positions_angstrom": [[5.39, 8.342, 5.809], [2.246, 3.444, 5.893], [2.34, 6.485, 7.877], [3.8, 7.718, 10.909], [8.986, 6.019, 9.668], [8.395, 7.209, 14.352], [1.194, 2.421, 5.175], [0.856, 8.887, 6.391], [9.032, 4.449, 9.378], [4.861, 2.137, 6.507], [2.404, 6.354, 6.248], [0.125, 1.775, 7.5], [9.796, 8.539, 10.006], [1.341, 10.381, 5.954], [5.27, 7.155, 8.125], [6.27, 3.005, 6.519], [5.158, 4.375, 8.368], [3.875, 3.661, 10.482], [1.549, 1.381, 11.093], [9.971, 3.849, 13.671], [3.773, 2.955, 5.6], [7.704, 4.504, 8.403], [8.153, 9.065, 17.672], [4.477, 4.222, 13.153], [3.962, 6.274, 5.879], [1.108, 8.76, 7.989], [2.788, 8.134, 9.766], [6.443, 4.4, 7.372], [5.823, 9.786, 6.423], [7.312, 9.922, 5.834], [8.301, 0.051, 10.584], [1.628, 7.661, 5.653], [8.542, 2.931, 16.61], [6.992, 3.449, 11.192], [0.986, 2.712, 8.48], [5.941, 8.342, 8.98], [6.418, 5.698, 6.38], [5.719, 9.681, 8.051], [2.844, 0.431, 11.191], [9.251, 9.27, 12.696], [4.353, 1.982, 8.059], [0.433, 1.247, 5.997], [5.031, 0.62, 5.949], [8.786, 10.09, 6.386], [9.318, 0.148, 11.863], [5.238, 8.296, 10.455], [3.257, 8.395, 12.327], [1.553, 7.498, 8.89], [9.752, 8.802, 6.124], [9.444, 0.815, 5.535], [1.853, 4.984, 5.558], [4.53, 4.692, 11.598], [9.896, 6.989, 10.566], [1.113, 6.788, 16.859], [0.275, 0.426, 11.24], [9.028, 1.372, 12.831], [8.516, 8.808, 14.056], [6.126, 2.506, 10.145], [0.121, 3.906, 9.128], [8.699, 10.322, 8.002], [7.505, 8.303, 9.219], [9.894, 3.876, 16.72], [6.119, 4.835, 11.219], [0.858, 6.596, 9.989], [1.716, 1.89, 9.598], [2.088, 3.343, 7.492], [3.836, 6.182, 11.492], [8.604, 9.478, 9.403], [4.816, 3.046, 9.265], [8.511, 3.581, 10.661], [7.129, 3.111, 12.824], [5.295, 6.881, 6.523], [7.262, 7.553, 20.07], [8.269, 0.602, 23.649], [7.941, 9.352, 21.835], [8.667, 6.006, 19.796], [9.58, 10.489, 16.926], [2.061, 7.519, 20.026], [10.71, 0.606, 23.598], [5.413, 9.358, 21.639], [4.442, 1.503, 18.567], [5.756, 3.548, 14.653], [1.579, 4.101, 22.124], [3.018, 4.1, 23.65], [5.46, 7.606, 23.597], [9.415, 5.852, 23.224], [2.594, 6.734, 16.079], [8.269, 4.101, 23.653], [2.692, 2.351, 21.836], [5.885, 4.871, 18.089], [5.475, 10.269, 14.823], [5.193, 4.402, 16.301], [2.937, 2.417, 19.556], [7.558, 0.623, 19.976], [3.019, 0.6, 23.65], [10.273, 6.424, 16.061], [3.266, 9.276, 18.104], [2.035, 0.611, 19.961], [7.941, 2.353, 21.837], [4.164, 5.851, 23.225], [4.165, 9.35, 23.224], [6.829, 4.103, 22.125], [1.717, 5.19, 13.654], [2.999, 5.751, 19.607], [1.446, 9.242, 19.179], [2.691, 9.352, 21.836], [3.61, 0.685, 15.922], [7.792, 5.894, 18.004], [9.755, 6.603, 12.076], [1.86, 4.149, 20.091], [6.205, 7.1, 16.341], [4.276, 4.117, 19.229], [1.364, 5.57, 18.033], [9.67, 4.05, 19.381], [8.12, 2.508, 19.49], [1.578, 0.602, 22.125], [9.415, 2.352, 23.226], [10.71, 4.107, 23.594], [10.664, 2.359, 21.64], [4.443, 6.48, 18.362], [8.27, 7.601, 23.65], [1.579, 7.602, 22.122], [9.414, 9.351, 23.225], [3.019, 7.6, 23.648], [10.663, 9.361, 21.638], [10.663, 5.86, 21.639], [8.464, 9.185, 19.638], [7.254, 3.222, 17.666], [9.053, 1.767, 17.836], [4.493, 7.803, 16.779], [2.691, 5.85, 21.836], [2.734, 7.012, 14.014], [6.829, 7.602, 22.124], [8.877, 1.697, 15.468], [6.828, 0.601, 22.124], [10.149, 10.146, 18.896], [7.942, 5.851, 21.838], [10.71, 7.607, 23.595], [9.77, 7.576, 19.588], [4.164, 2.351, 23.226], [5.414, 2.357, 21.642], [5.459, 4.106, 23.597], [5.46, 0.603, 23.596], [5.413, 5.86, 21.64], [0.948, 8.232, 17.508], [5.914, 1.698, 15.064], [1.05, 7.698, 13.966], [7.779, 3.768, 15.191], [1.857, 2.642, 14.913], [3.14, 10.148, 12.684], [4.156, 0.178, 17.563], [8.188, 7.322, 16.527], [8.616, 2.671, 13.898], [7.053, 9.472, 14.095], [10.161, 6.203, 13.933], [1.852, 10.506, 13.81], [1.676, 2.719, 18.032], [5.471, 9.707, 16.888], [0.966, 0.378, 16.527], [7.06, 4.196, 19.99], [0.455, 3.948, 18.126], [4.118, 8.426, 14.846], [1.225, 3.522, 13.551], [1.987, 0.938, 15.294], [4.654, 0.249, 13.124], [1.546, 2.659, 12.089], [9.304, 9.278, 15.38]]}, "run_times": ["melt and quench of 2 cells with the learned potential PET-MAD, 64 runs (167 atoms): 2,068 to 11,118 s each on 4 vCPUs (AMD EPYC, Intel Xeon).", "r²SCAN relaxation, 128 runs (167 atoms): 99 to 1,210 s each on 16 vCPUs (AMD EPYC, Intel Xeon).", "HSE06 single point, 4 runs (167 atoms): 429 to 736 s each on 16 vCPUs (AMD EPYC)."]}